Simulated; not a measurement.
{"formula": "Au5Zn2Al3", "space_group": "P-1", "property": "orbital make-up of the electronic states", "method": {"name": "r²SCAN, with Löwdin's projections of the states", "program": "our DFT code", "known_error": "In our tests on 61 crystals, our DFT code and VASP agreed within 0.05 eV on a centre and 1 point on a share nine times in ten, but another choice of orbitals often changes a share by 10 to 60% of itself, and typically moves a centre by 0.1 eV, or by 0.3 for an early metal's d and 0.7 for a metal's p."}, "notes": ["Our DFT code projects the states on free atoms' orbitals, made orthogonal by Löwdin's method, and our own script averages over energy, so counts and shares are approximate.", "A shell's centre is the mean energy of the middle 80% of its filled states, over all its element's atoms, and its marks are the means around their 10% and 90% points. Its count includes its share of the bonds, so a formally empty shell has one too.", "In our tests against measurement (in arXiv:1505.05245 and arXiv:2007.11150), r²SCAN put the d states of Zn and Cd 1.6 to 3.2 eV too high.", "Energies are from the Fermi level, and states are counted down to −12 eV, or −17 for Zn 3d and Al 3p. A shell may have gaps between its marks, so its centre is a mean and needn't be a level. Weight in a distant band can pull a mark far out, and the centre too.", "Densities of states are of both spins, and are converged to about 5%, except beside narrow peaks and in dips. Those at the Fermi level are averaged over about 0.1 eV, so beside a steep edge they take in its tail.", "These states are calculated without spin–orbit coupling, which would split Au 5d."], "caution": "Some of these results are doubtful; see the notes after them.", "values": {"filled_shells": {"Au 5d": {"electrons_per_atom": 9.7, "centre_eV": -5.37, "lower_mark_eV": -7.1, "upper_mark_eV": -3.7}, "Zn 3d": {"electrons_per_atom": 10.0, "centre_eV": -7.75, "lower_mark_eV": -8.2, "upper_mark_eV": -6.7}, "Al 3p": {"electrons_per_atom": 2.5, "centre_eV": -4.35, "lower_mark_eV": -8.4, "upper_mark_eV": -0.7}}, "states_at_the_fermi_level_per_eV_per_atom": 0.27, "mean_states_per_eV_per_atom_in_ranges_from_the_fermi_level": {"−1.5 to 0 eV": 0.29, "−0.3 to 0 eV": 0.28, "0 to 0.3 eV": 0.27, "0 to 1.5 eV": 0.25}, "shares_at_the_fermi_level_percent": {"Al 3p": 36, "Au 5d": 13, "the rest": 51}, "states_at_the_fermi_level_per_eV_per_atom_of_its_element": {"Au 5d": 0.07, "Zn 3d": 0.006, "Al 3p": 0.33}}, "structure": {"cell": {"a": 6.491, "b": 7.247, "c": 7.501, "alpha": 76.09, "beta": 87.55, "gamma": 81.53}, "sites": [["Au", "2i", -0.009, 0.2888, 0.0168], ["Au", "2i", 0.0619, 0.2242, 0.6493], ["Au", "2i", 0.2877, 0.5526, 0.5583], ["Au", "2i", 0.3347, 0.1006, 0.2475], ["Au", "2i", 0.3966, 0.7257, 0.167], ["Zn", "2i", 0.105, 0.8727, 0.6359], ["Zn", "2i", 0.4115, 0.6222, 0.8561], ["Al", "2i", 0.1159, 0.4383, 0.2791], ["Al", "2i", 0.2934, 0.035, 0.913], ["Al", "2i", 0.4486, 0.1941, 0.5341]], "relaxed_in": "r²SCAN", "starting_structure": "a calculated one from the Alexandria database"}, "ground_state": {"method": "r²SCAN", "program": "our DFT code", "energy_above_hull_meV_per_atom": 65, "magnetic_order": "none"}, "notes_on_the_results": {"notes": ["Within 1.5 eV of the Fermi level the density of states, per eV and atom and averaged over about 0.1 eV, is highest (0.31) at −1.15 eV. Within 1.5 eV of the Fermi level it is lowest (0.23) at +0.65 eV.", "The rest of the states lies in shells that aren't named, such as most elements' outer s, or in no orbital, as between the atoms. At the Fermi level it is so large that the named shells are a poor description. Most metals' empty p shells aren't projected on, so their neighbours' counts and shares take in part of that weight."]}, "run_times": {"this_property": ["Our DFT code, r²SCAN single point with density of states (20 atoms, 150 k-points, 900-point k-mesh for the density of states): 3.1 min on 16 vCPUs (Intel Xeon)."]}}